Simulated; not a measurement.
{"formula": "Pd5CuIn2", "space_group": "Pbam", "property": "Bader charges", "method": {"name": "r²SCAN, with Bader's analysis of the density", "program": "our DFT code", "known_error": "In our tests on over 100 crystals, our DFT code's and VASP's mean charges of an element differed by 0.01 e in the median, and by about 0.3 e at most, in perchlorates, where our DFT code's match a calculation with all the electrons."}, "notes": ["A Bader charge is not an oxidation state: in a salt it's usually smaller, and in an alloy it also counts how the atoms share the space.", "Our own script averages the atoms' charges, and gives any maximum of the density on a bond between two like atoms of a non-metal or metalloid to those atoms.", "Electrons between the atoms, as in an electride, count as an atom's unless the density has a maximum there."], "values": {"mean_charges_e": {"Pd": -0.36, "Cu": 0.17, "In": 0.82}, "mean_basin_volumes_Å3": {"Pd": 16.8, "Cu": 12.1, "In": 14.6}}, "structure": {"cell": {"a": 5.549, "b": 10.994, "c": 4.1}, "sites": [["Pd", "2a", 0, 0, 0], ["Pd", "4g", 0.0507, 0.2574, 0], ["Pd", "4h", 0.2041, 0.6113, 0.5], ["Cu", "2c", 0, 0.5, 0], ["In", "4h", 0.204, 0.866, 0.5]], "relaxed_in": "r²SCAN", "starting_structure": "a calculated one from the Alexandria database"}, "ground_state": {"method": "r²SCAN", "program": "our DFT code", "energy_above_hull_meV_per_atom": 4, "magnetic_order": "none"}, "run_times": {"this_property": ["Our DFT code, r²SCAN single point with Bader charges (16 atoms, 378 k-points): 21 s on 16 vCPUs (AMD EPYC)."]}}